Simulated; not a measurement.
{"formula": "LuNiAl", "space_group": "P-62m", "property": "Bader charges", "method": {"name": "r²SCAN, with Bader's analysis of the density", "program": "our DFT code", "known_error": "In our tests on over 100 crystals, our DFT code's and VASP's mean charges of an element differed by 0.01 e in the median, and by about 0.3 e at most, in perchlorates, where our DFT code's match a calculation with all the electrons."}, "notes": ["Sites are numbered by element in the order of the structure's list, and are given only where an element's atoms differ by 0.05 e or more.", "A Bader charge is not an oxidation state: in a salt it's usually smaller, and in an alloy it also counts how the atoms share the space.", "Our own script averages the atoms' charges, and gives any maximum of the density on a bond between two like atoms of a non-metal or metalloid to those atoms.", "Electrons between the atoms, as in an electride, count as an atom's unless the density has a maximum there.", "The remaining notes are on the crystal's structure and ground state.", "A real form can lie above another if it is made at high pressure or temperature. DFT can also misrank two forms, as r²SCAN puts rutile above anatase, and hcp Co above bcc."], "caution": "The crystal's structure or ground state is in some doubt; see the notes after the results.", "structure": {"cell": {"a": 6.859, "c": 3.752}, "sites": [["Lu", "3f", 0.4158, 0, 0], ["Ni", "1a", 0, 0, 0], ["Ni", "2d", "1/3", "2/3", 0.5], ["Al", "3g", 0.761, 0, 0.5]], "relaxed_in": "r²SCAN", "starting_structure": "a calculated one from the Materials Project"}, "values": {"mean_charges_e": {"Lu": 1.49, "Ni": -2.19, "Al": 0.7}, "charges_of_unlike_sites_e": {"Ni1": -2.9, "Ni2": -1.84}, "mean_basin_volumes_Å3": {"Lu": 14.8, "Ni": 23.0, "Al": 13.2}}, "ground_state": {"method": "r²SCAN", "program": "our DFT code", "energy_above_hull_meV_per_atom": 11, "magnetic_order": "none"}, "notes_on_the_results": {"notes": ["The remaining notes are on the crystal's structure and ground state.", "The crystal lies 11 meV per atom above another structure of this formula, one built by analogy with a form of LuNiGa, in space group Pnma."]}, "run_times": {"this_property": ["Our DFT code, r²SCAN single point with Bader charges (9 atoms, 686 k-points): 40 s on 4 vCPUs (AMD EPYC)."]}}